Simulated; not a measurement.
{"series": "A molecule breaks one of a surface atom's bonds (the etchant: I₂; the proton's relay: none; the surface: Si(100)-(2×1), with one H on each dimer atom; the site: 1; the atom's end groups at first: I; the kind of bond: one to the solid; the earlier steps' gas: HI)", "what_changes": "the number of earlier steps on that atom, and where an atom has unlike bonds the one that breaks", "about": "These values are gathered from the members' own records, and the series may have further members that aren't given here. A pair of members is compared in the methods that have both. The methods disagree on it if two put it in opposite orders, each by more than any stated margin, and it's otherwise too close to tell if one is within that margin. Signs are counted likewise. A percentage is null where the mean size is within the margin. Agreement between methods doesn't show that they're right.", "quantities": [{"quantity": "the adsorption energy, in eV", "methods_and_checks": [{"for": ["0, (*Si)₂(*SiH)SiI, bond to *Si (a back bond)"], "about": "Plane-wave PAW DFT on slabs in VASP 6.6.1, with no zero-point terms. A learned potential proposed the structures, r²SCAN+rVV10 converged them, and any other method is a single point on those. Where 17 saddles from the same search were set against experiments, mostly for small molecules on silicon and metals, r²SCAN+rVV10's energy from the gas was off by 0.38 eV on average (70% of their mean size), and too low in 16. Against seven measured activation energies of eliminations from silanes, halodisilanes and germanes in the gas, r²SCAN+rVV10 with zero-point terms was off by 0.18 eV on average (8%), and missed our mark on the changes between like reactions (0.28 eV off, or about 100% of their mean size). On those molecules ωB97M-V (7%) and CCSD(T) (5%) met our marks. The highest step of one atom's removal didn't predict the measured activation energies of eight whole etches of Si and SiO₂, and missed our mark. Three of those, all by halogens or their atoms, had a stage for which no path to a stable product was found, and the other five were off by 0.8 eV on average (about 80%). These checks, and any counts of repeated searches, are from calculations in our DFT code, another code. The quickest 26 of 28 steps that were searched afresh in both codes had the same sort of outcome, though in one a search found only a part of the path. Their r²SCAN+rVV10 barriers and other energies differed by a mean 0.018 eV (under 2%), and by at most 0.05 eV but for two reaction energies (0.13 and 0.28 eV), whose searches probably found different products. The other 2 weren't compared. RPBE has no dispersion term, so can put a state that dispersion binds, as it does a large adsorbed molecule, far too high. The methods' agreement is therefore also counted without it. A value “on a cluster” is a hybrid's on the slab, corrected to the named method on a cluster that is cut from it, and so isn't independent of that hybrid's."}, {"for": ["1, (*Si)₂SiI₂, bond to *Si (a back bond)"], "about": "Plane-wave PAW DFT on slabs in VASP 6.6.1, with no zero-point terms. A learned potential proposed the structures, r²SCAN+rVV10 converged them, and any other method is a single point on those. Where 17 saddles from the same search were set against experiments, mostly for small molecules on silicon and metals, r²SCAN+rVV10's energy from the gas was off by 0.38 eV on average (70% of their mean size), and too low in 16. Against seven measured activation energies of eliminations from silanes, halodisilanes and germanes in the gas, r²SCAN+rVV10 with zero-point terms was off by 0.18 eV on average (8%), and missed our mark on the changes between like reactions (0.28 eV off, or about 100% of their mean size). On those molecules ωB97M-V (7%) and CCSD(T) (5%) met our marks. The highest step of one atom's removal didn't predict the measured activation energies of eight whole etches of Si and SiO₂, and missed our mark. Three of those, all by halogens or their atoms, had a stage for which no path to a stable product was found, and the other five were off by 0.8 eV on average (about 80%). These checks, and any counts of repeated searches, are from calculations in our DFT code, another code. The quickest 26 of 28 steps that were searched afresh in both codes had the same sort of outcome, though in one a search found only a part of the path. Their r²SCAN+rVV10 barriers and other energies differed by a mean 0.018 eV (under 2%), and by at most 0.05 eV but for two reaction energies (0.13 and 0.28 eV), whose searches probably found different products. The other 2 weren't compared. RPBE has no dispersion term, so can put a state that dispersion binds, as it does a large adsorbed molecule, far too high. The methods' agreement is therefore also counted without it."}], "members": [{"member": "0, (*Si)₂(*SiH)SiI, bond to *Si (a back bond)", "note": "Its own record lists a doubt.", "r²SCAN+rVV10": -0.4, "HSE06-D3(BJ)": -0.59, "rev-vdW-DF2": -0.46, "RPBE": 0.18, "ωB97M-V on a cluster": -0.45}, {"member": "1, (*Si)₂SiI₂, bond to *Si (a back bond)", "note": "Its own record lists a doubt. A search for the etchant's first reaction there has a record of its own.", "r²SCAN+rVV10": -0.53, "HSE06-D3(BJ)": -0.7, "rev-vdW-DF2": -0.61, "RPBE": 0.14}], "agreement": {"margin": 0.03, "all methods but RPBE and ωB97M-V on a cluster": {"on_each_member's_sign": {"agree": 2, "disagree": 0}, "on_each_pair's_order": {"agree": 1, "disagree": 0}}, "all methods": {"on_each_member's_sign": {"agree": 0, "disagree": 2}, "on_each_pair's_order": {"agree": 1, "disagree": 0}}, "HSE06-D3(BJ) against r²SCAN+rVV10": {"on_each_member's_sign": {"agree": 2, "disagree": 0}, "on_each_pair's_order": {"agree": 1, "disagree": 0}, "mean_difference": -0.18, "mean_absolute_difference_as_percent_of_the_mean_size": 38.7, "mean_absolute_difference_in_changes_between_members_as_percent_of_their_mean_size": 15.4}, "rev-vdW-DF2 against r²SCAN+rVV10": {"on_each_member's_sign": {"agree": 2, "disagree": 0}, "on_each_pair's_order": {"agree": 1, "disagree": 0}, "mean_difference": -0.07, "mean_absolute_difference_as_percent_of_the_mean_size": 15.1, "mean_absolute_difference_in_changes_between_members_as_percent_of_their_mean_size": 15.4}, "RPBE against r²SCAN+rVV10": {"on_each_member's_sign": {"agree": 0, "disagree": 2}, "on_each_pair's_order": {"agree": 1, "disagree": 0}, "mean_difference": 0.625, "mean_absolute_difference_as_percent_of_the_mean_size": 134.4, "mean_absolute_difference_in_changes_between_members_as_percent_of_their_mean_size": 69.2}}}, {"quantity": "the reaction energy, in eV", "methods_and_checks": [{"for": ["0, (*Si)₂(*SiH)SiI, bond to *Si (a back bond)"], "about": "Plane-wave PAW DFT on slabs in VASP 6.6.1, with no zero-point terms. A learned potential proposed the structures, r²SCAN+rVV10 converged them, and any other method is a single point on those. Where 17 saddles from the same search were set against experiments, mostly for small molecules on silicon and metals, r²SCAN+rVV10's energy from the gas was off by 0.38 eV on average (70% of their mean size), and too low in 16. Against seven measured activation energies of eliminations from silanes, halodisilanes and germanes in the gas, r²SCAN+rVV10 with zero-point terms was off by 0.18 eV on average (8%), and missed our mark on the changes between like reactions (0.28 eV off, or about 100% of their mean size). On those molecules ωB97M-V (7%) and CCSD(T) (5%) met our marks. The highest step of one atom's removal didn't predict the measured activation energies of eight whole etches of Si and SiO₂, and missed our mark. Three of those, all by halogens or their atoms, had a stage for which no path to a stable product was found, and the other five were off by 0.8 eV on average (about 80%). These checks, and any counts of repeated searches, are from calculations in our DFT code, another code. The quickest 26 of 28 steps that were searched afresh in both codes had the same sort of outcome, though in one a search found only a part of the path. Their r²SCAN+rVV10 barriers and other energies differed by a mean 0.018 eV (under 2%), and by at most 0.05 eV but for two reaction energies (0.13 and 0.28 eV), whose searches probably found different products. The other 2 weren't compared. RPBE has no dispersion term, so can put a state that dispersion binds, as it does a large adsorbed molecule, far too high. The methods' agreement is therefore also counted without it. A value “on a cluster” is a hybrid's on the slab, corrected to the named method on a cluster that is cut from it, and so isn't independent of that hybrid's."}, {"for": ["1, (*Si)₂SiI₂, bond to *Si (a back bond)", "2, (*Si)SiI₃, bond to *Si (a back bond)"], "about": "Plane-wave PAW DFT on slabs in VASP 6.6.1, with no zero-point terms. A learned potential proposed the structures, r²SCAN+rVV10 converged them, and any other method is a single point on those. Where 17 saddles from the same search were set against experiments, mostly for small molecules on silicon and metals, r²SCAN+rVV10's energy from the gas was off by 0.38 eV on average (70% of their mean size), and too low in 16. Against seven measured activation energies of eliminations from silanes, halodisilanes and germanes in the gas, r²SCAN+rVV10 with zero-point terms was off by 0.18 eV on average (8%), and missed our mark on the changes between like reactions (0.28 eV off, or about 100% of their mean size). On those molecules ωB97M-V (7%) and CCSD(T) (5%) met our marks. The highest step of one atom's removal didn't predict the measured activation energies of eight whole etches of Si and SiO₂, and missed our mark. Three of those, all by halogens or their atoms, had a stage for which no path to a stable product was found, and the other five were off by 0.8 eV on average (about 80%). These checks, and any counts of repeated searches, are from calculations in our DFT code, another code. The quickest 26 of 28 steps that were searched afresh in both codes had the same sort of outcome, though in one a search found only a part of the path. Their r²SCAN+rVV10 barriers and other energies differed by a mean 0.018 eV (under 2%), and by at most 0.05 eV but for two reaction energies (0.13 and 0.28 eV), whose searches probably found different products. The other 2 weren't compared. RPBE has no dispersion term, so can put a state that dispersion binds, as it does a large adsorbed molecule, far too high. The methods' agreement is therefore also counted without it."}], "members": [{"member": "0, (*Si)₂(*SiH)SiI, bond to *Si (a back bond)", "note": "Its own record lists a doubt.", "r²SCAN+rVV10": 0.56, "HSE06-D3(BJ)": 0.25, "rev-vdW-DF2": 0.36, "RPBE": 1.64, "ωB97M-V on a cluster": 0.29}, {"member": "1, (*Si)₂SiI₂, bond to *Si (a back bond)", "note": "Its own record lists a doubt. A search for the etchant's first reaction there has a record of its own.", "r²SCAN+rVV10": 0.18, "HSE06-D3(BJ)": -0.01, "rev-vdW-DF2": 0.03, "RPBE": 0.93}, {"member": "2, (*Si)SiI₃, bond to *Si (a back bond)", "note": "Its own record lists a doubt. A search for the etchant's first reaction there has a record of its own. Earlier steps left its group in a pit, and the value includes the relief of any strain there.", "r²SCAN+rVV10": -1.52, "HSE06-D3(BJ)": -1.17, "rev-vdW-DF2": -1.26, "RPBE": -2.16}], "agreement": {"margin": 0.03, "all methods but RPBE and ωB97M-V on a cluster": {"on_each_member's_sign": {"agree": 2, "disagree": 0, "too_close_to_tell": 1}, "on_each_pair's_order": {"agree": 3, "disagree": 0}}, "all methods": {"on_each_member's_sign": {"agree": 2, "disagree": 0, "too_close_to_tell": 1}, "on_each_pair's_order": {"agree": 3, "disagree": 0}}, "HSE06-D3(BJ) against r²SCAN+rVV10": {"on_each_member's_sign": {"agree": 2, "disagree": 0, "too_close_to_tell": 1}, "on_each_pair's_order": {"agree": 3, "disagree": 0}, "mean_difference": -0.05, "mean_absolute_difference_as_percent_of_the_mean_size": 37.6, "mean_absolute_difference_in_changes_between_members_as_percent_of_their_mean_size": 31.7}, "rev-vdW-DF2 against r²SCAN+rVV10": {"on_each_member's_sign": {"agree": 2, "disagree": 0, "too_close_to_tell": 1}, "on_each_pair's_order": {"agree": 3, "disagree": 0}, "mean_difference": -0.03, "mean_absolute_difference_as_percent_of_the_mean_size": 27.0, "mean_absolute_difference_in_changes_between_members_as_percent_of_their_mean_size": 22.1}, "RPBE against r²SCAN+rVV10": {"on_each_member's_sign": {"agree": 3, "disagree": 0}, "on_each_pair's_order": {"agree": 3, "disagree": 0}, "mean_difference": 0.397, "mean_absolute_difference_as_percent_of_the_mean_size": 109.3, "mean_absolute_difference_in_changes_between_members_as_percent_of_their_mean_size": 82.7}}}]}